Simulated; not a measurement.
{"formula": "CaAlGe", "space_group": "P6_3/mmc", "property": "electric field gradients and quadrupole couplings", "method": {"name": "r²SCAN", "program": "dft", "known_error": "In our tests on 74 crystals, 83 quadrupole couplings of various elements lay typically 10% from the measured ones, and within 25% four times in five, though small ones can be far off."}, "notes": ["The gradients are for atoms at rest. Vzz is the tensor's principal value of largest size. A coupling is the size of eQVzz/h, for the isotope's tabulated quadrupole moment Q (Stone, IAEA, INDC(NDS)-0833, 2021). A site's number counts its element's sites in the structure's order."], "caution": "Some of these results are doubtful; see the notes after them.", "values": {"sites": {"Ca1": {"Vzz_1e21_V_per_m2": 0.37, "asymmetry": 0.0, "isotope": "43Ca", "quadrupole_coupling_size_MHz": 0.362, "highest_NQR_line_MHz": 0.077}, "Ca2": {"Vzz_1e21_V_per_m2": 1.64, "asymmetry": 0.0, "isotope": "43Ca", "quadrupole_coupling_size_MHz": 1.62, "highest_NQR_line_MHz": 0.347}, "Al": {"Vzz_1e21_V_per_m2": 1.27, "asymmetry": 0.0, "Vzz_axis": "along c", "isotope": "27Al", "quadrupole_coupling_size_MHz": 4.5, "highest_NQR_line_MHz": 1.35}, "Ge": {"Vzz_1e21_V_per_m2": -1.75, "asymmetry": 0.0, "isotope": "73Ge", "quadrupole_coupling_size_MHz": 8.3, "highest_NQR_line_MHz": 1.38}}}, "structure": {"cell": {"a": 4.237, "c": 17.334}, "sites": [["Ca", "2a", 0, 0, 0], ["Ca", "2b", 0, 0, 0.25], ["Al", "4f", "1/3", "2/3", 0.148], ["Ge", "4f", "1/3", "2/3", 0.6134]], "relaxed_in": "r²SCAN", "starting_structure": "a calculated one from the Alexandria database"}, "ground_state": {"method": "r²SCAN", "program": "dft", "energy_above_hull_meV_per_atom": 17, "magnetic_order": "none"}, "notes_on_the_results": {"notes": ["By Löwdin's projections, Al's p orbital along the axis of Vzz holds 0.76 electrons, and the two across it 0.69 each on average. These counts move charge from anions to cations, so they compare only between sites with like neighbours, and to about 0.03 electron. In our tests an imbalance of under 0.2 electron followed the gradient poorly.", "At Ca1, Ca2 and Ge, a coarser mesh of k-points may change the gradient by up to a quarter, or by 0.04 × 10²¹ V/m² where it is small."]}, "run_times": {"this_property": ["r²SCAN single point with electric field gradients (12 atoms, 900 k-points): 9 s on 16 vCPUs (AMD EPYC).", "r²SCAN single point with electric field gradients (12 atoms, 432 k-points): 12 s on 4 vCPUs (AMD EPYC).", "r²SCAN single point (12 atoms, 432 k-points): 20 s on 4 vCPUs (AMD EPYC).", "Together these used 4.5 vCPU-minutes."]}}